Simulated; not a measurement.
{"formula": "Sr3Pa2MgP6", "space_group": "C2/m", "property": "Bader charges", "method": {"name": "r²SCAN+rVV10, with Bader's analysis of the density", "program": "our DFT code", "known_error": "In our tests on over 100 crystals, our DFT code's and VASP's mean charges of an element differed by 0.01 e in the median, and by about 0.3 e at most, in perchlorates, where our DFT code's match a calculation with all the electrons."}, "notes": ["A Bader charge is not an oxidation state: in a salt it's usually smaller, and in an alloy it also counts how the atoms share the space.", "Our own script averages the atoms' charges, and gives any maximum of the density on a bond between two like atoms of a non-metal or metalloid to those atoms.", "The values leave out spin–orbit coupling.", "The remaining notes are on the crystal's structure and ground state.", "Few compounds of Pa have been made, so a missing competing phase is likelier than usual.", "The gap in r²SCAN+rVV10 is typically 20 to 30% too narrow, by our tests."], "structure": {"cell": {"a": 7.113, "b": 12.317, "c": 7.289, "beta": 108.88}, "sites": [["Sr", "2a", 0, 0, 0], ["Sr", "4g", 0, 0.3368, 0], ["Pa", "4h", 0, 0.1674, 0.5], ["Mg", "2d", 0, 0.5, 0.5], ["P", "4i", 0.2285, 0, 0.7147], ["P", "8j", 0.2437, 0.3282, 0.7155]], "relaxed_in": "r²SCAN+rVV10", "starting_structure": "a calculated one from the Alexandria database"}, "values": {"mean_charges_e": {"Sr": 1.43, "Pa": 2.03, "Mg": 1.67, "P": -1.67}, "mean_basin_volumes_Å3": {"Sr": 19.1, "Pa": 20.3, "Mg": 6.8, "P": 32.9}}, "ground_state": {"method": "r²SCAN+rVV10", "program": "our DFT code", "energy_above_hull_meV_per_atom": 46, "magnetic_order": "none"}, "run_times": {"this_property": ["Our DFT code, r²SCAN+rVV10 single point with Bader charges (12 atoms, 135 k-points): 17 s on 16 vCPUs (Intel Xeon)."]}}